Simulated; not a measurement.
{"formula": "LaMgCu2", "space_group": "P6_3/mmc", "property": "surface energy and work function", "of": {"face": "(1 0 -1 0)", "terminations": ["2 Mg, with LaCu2 at 1.31 Å beneath it as cut", "LaCu2, with LaCu2 at 1.31 Å beneath it as cut"]}, "method": {"name": "r²SCAN on a slab", "program": "dft", "known_error": "In our r²SCAN tests, work functions were 0.2 eV too low on average and up to 0.7 (37 faces of 16 crystals), and five elements' mean surface energies within 21% of measurement; compounds' are untested."}, "notes": ["The slab was started in the crystal's magnetic order, and no other was tried at the face.", "The surface stress is rough: in our test on one face of a metal, it went from 0.8 to 1.9 N/m with the mesh and the thickness.", "The cut breaks 14.2 La–Mg (3.51 Å), 14.2 Mg–Cu (2.69 Å), 9.5 La–Cu (3.17 Å) and 4.7 Cu–Cu (2.86 Å) bonds per nm², for the two new faces together.", "The slab's two sides differ, so its energy and stress are their means, and any pair of numbers is in the order of the terminations.", "The slab is bare and stoichiometric. A learned potential (PET-OMat) chose its cut and starting positions, from which r²SCAN relaxed it, with its middle held. A reconstruction may have been missed, and no other thickness was tried."], "caution": "The crystal's structure or ground state is in some doubt; see the notes after the results.", "values": {"mean_surface_energy_J_per_m2": 1.11, "work_function_eV": [3.37, 3.15], "mean_tensile_surface_stress_averaged_over_directions_N_per_m": 1.4, "outer_atoms_move_out_from_slab_middle_A": [{"Mg": -0.02}, {"La": -0.04, "Cu": -0.25}]}, "structure": {"cell": {"a": 4.555, "c": 9.288}, "sites": [["La", "2c", "1/3", "2/3", 0.25], ["Mg", "2a", 0, 0, 0], ["Cu", "4f", "1/3", "2/3", 0.5601]], "relaxed_in": "r²SCAN", "starting_structure": "a calculated one from the Materials Project", "slab": {"atoms": 24, "thickness_A": 11.8, "surface_cell": {"a": 4.55, "b": 9.29, "gamma": 90.0}}}, "ground_state": {"method": "r²SCAN", "program": "dft", "energy_above_hull_meV_per_atom": 29, "magnetic_order": "none"}, "notes_on_the_results": {"notes": ["Another cut of this face gives 1.11 J/m².", "The remaining notes are on the crystal's structure and ground state.", "Learned potentials relaxed some other structures of this formula and put them higher, and DFT didn't calculate them, so one may still be lower.", "No moments are counted, by the atomic spheres and the net moment, but the run that gives the ground state's energy is spin-polarised, which the real crystal may not be. Its spin density's absolute value adds up to 0.09 μB per atom. Other results here may be for a state without spin."]}, "run_times": {"this_property": ["The learned potential PET-OMat, first guess at the structure, which DFT may not use (8 atoms): 13 s on 4 vCPUs (AMD EPYC).", "The learned potential PET-OMat, screening and relaxations of candidate slabs, 3 runs (at most 96 atoms): from 46 s (1 face) to 3.6 min (13 faces) on 16 vCPUs (Intel Xeon), summing to 5.2 min.", "r²SCAN relaxation in a fixed cell, 5 runs (spin-polarised, cell with vacuum): from 46 s (16 atoms, 64 k-points, 4 steps) to 12 min (48 atoms, 16 k-points, 9 steps) on 16 vCPUs (AMD EPYC), summing to 30 min.", "r²SCAN single point, 10 runs (spin-polarised): from 26 s (8 atoms, 1,008 k-points) to 14 min (24 atoms, 72 k-points, cell with vacuum) on 16 vCPUs (AMD EPYC), summing to 45 min.", "Together these used 21 vCPU-hours.", "These runs were for 5 cuts of its faces together."]}}